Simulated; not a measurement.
{"formula": "Rb3KNa2Br6", "space_group": "C2/m", "property": "Bader charges", "method": {"name": "r²SCAN+rVV10, with Bader's analysis of the density", "program": "our DFT code", "known_error": "In our tests on over 100 crystals, our DFT code's and VASP's mean charges of an element differed by 0.01 e in the median, and by about 0.3 e at most, in perchlorates, where our DFT code's match a calculation with all the electrons."}, "notes": ["A Bader charge is not an oxidation state: in a salt it's usually smaller, and in an alloy it also counts how the atoms share the space.", "Our own script averages the atoms' charges, and gives any maximum of the density on a bond between two like atoms of a non-metal or metalloid to those atoms.", "The remaining notes are on the crystal's structure and ground state.", "The gap of a halide in r²SCAN+rVV10 is typically 25 to 35% too narrow, by our tests."], "values": {"mean_charges_e": {"Rb": 0.83, "K": 0.83, "Na": 0.89, "Br": -0.85}, "mean_basin_volumes_Å3": {"Rb": 28.9, "K": 21.1, "Na": 10.5, "Br": 46.5}}, "structure": {"cell": {"a": 20.044, "b": 4.558, "c": 9.247, "beta": 104.35}, "sites": [["Rb", "2a", 0, 0, 0], ["Rb", "4i", 0.3362, 0, 0.6681], ["K", "2c", 0, 0, 0.5], ["Na", "4i", 0.3297, 0, 0.1608], ["Br", "4i", 0.1658, 0, 0.6098], ["Br", "4i", 0.1747, 0, 0.0638], ["Br", "4i", 0.4876, 0, 0.2517]], "relaxed_in": "r²SCAN+rVV10", "starting_structure": "a calculated one from the Alexandria database"}, "ground_state": {"method": "r²SCAN+rVV10", "program": "our DFT code", "energy_above_hull_meV_per_atom": 28, "magnetic_order": "none"}, "run_times": {"this_property": ["Our DFT code, r²SCAN+rVV10 single point with Bader charges (12 atoms, 96 k-points): 16 s on 16 vCPUs (Intel Xeon)."]}}